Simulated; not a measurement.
{"series": "Sb in place of the Si on the dangling bonds in a stack of SiO₂ on strained Si₀.₅Ge₀.₅(001)", "what_changes": "the site", "about": "These values are gathered from the members' own records, and the series may have further members that aren't given here. A pair of members is compared in the methods that have both. The methods disagree on it if two put it in opposite orders, each by more than any stated margin, and it's otherwise too close to tell if one is within that margin. Signs are counted likewise. A percentage is null where the mean size is within the margin. Agreement between methods doesn't show that they're right.", "quantities": [{"quantity": "the energy that passivation takes up, in eV, with atoms exchanged with their elements and the Fermi level at mid-gap in Si₀.₅Ge₀.₅", "methods_and_checks": ["Plane-wave PAW DFT, with waves that fade out about a cutoff of 510 eV and end at 561, the one k-point (¼, ¼, ¼) and 0.01 eV of Gaussian smearing. The meta-GGA r²SCAN and the screened hybrid HSE06 each relaxed all the atoms, at a fixed lattice. The learned potential PET-MAD proposed the forms. Each defect is in its lowest held charge, and a group such as OH is whole unless a note says otherwise. A layer's band edges are calculated apart, in the same functional on a k-mesh, and lined up by the potential at its inner atoms. They are the bulk material's, and lack a thin layer's confinement, though a monolayer's are those of the lone sheet. A crystal's have r²SCAN's shift from spin–orbit coupling, which nothing else has, and a glass's lie in the tails of its bands. Against 10 measured activation energies of H₂'s reaction with dangling bonds and of the H's loss, with zero-point terms, HSE06 was 0.35 eV off on average (16% of their size). That missed our marks, but beat predicting no change between like cases. The others' mean misses were: HISS 0.36 eV (17%), r²SCAN 0.39 eV (18%). At the Si and Ge of a channel, its barriers counted from H₂ in the gas were on average 0.33 eV too low (21%), and its energies to free an H atom 0.48 eV too high (18%). Some of the measured barriers count from H₂ dissolved in the oxide, which could move that first error by 0.1 eV (6%) either way. Those are all in Si, SiGe, SiC or SiO₂, and no other material's, passivant's or step's energy was checked. r²SCAN's anharmonic X–H stretches were on average 2.6% from 12 measured ones, some of them on free surfaces. That failed our check, as it did no better between like cases than predicting no change. Against 10 measured levels of dangling bonds at Si and SiC under SiO₂, HSE06 was 0.58 eV off on average (28% of the gap). That failed our check, as it did no better between like cases than predicting no change. On Si its +1/0 levels were on average 0.31 eV too low (28%), and its 0/−1 levels 0.13 eV too high (12%). On SiC those of a C adatom over a second-layer C, which may not be the measured centre, were 2.01 eV too high (62%). Against 46 measured levels of main-group defects in bulk crystals, placed in the middle of such stacks' channels, HSE06 gave a value for 43, and was 0.13 eV off on average (7% of the gap). That missed our marks, but beat predicting no change between like cases. Against 24 measured levels of transition metals placed likewise, HSE06 was 0.18 eV off on average (13% of the gap). That passed our check. Against 9 measured levels in insulators, which are less surely assigned, HSE06 gave a value for 7, and was 0.54 eV off on average (8% of the insulator's calculated gap), mostly too low. That missed our marks, but beat predicting no change between like cases. Against 36 measured valence offsets at insulators, HSE06 was 0.73 eV off on average (36% of their size), mostly too low. That missed our marks, but beat predicting no change between like cases. HSE06's isotropic hyperfine couplings were a median of 22% from 9 measured ones. That missed our marks, but beat predicting no change between like cases. For SiO₂ on strained Si₀.₅Ge₀.₅(001), the HSE06 barrier for electrons from Si₀.₅Ge₀.₅ into amorphous SiO₂, as a mean over its interfaces, is 0.70 eV (23%) under one laboratory's measurement. On SiO₂ on strained Si₀.₅Ge₀.₅(001): The disorder of so small a cell leaves a built-in field of about 0.5 V/nm in the film, in HSE06, which shifts its levels with depth."], "members": [{"member": "a dangling bond on Si, backed by one Ge, one O and one Si, at H111, 0.7 Å into the Si₀.₅Ge₀.₅ from interface 2, strained Si₀.₅Ge₀.₅(001) under SiO₂", "HSE06": 0.31, "HISS": 0.37, "r²SCAN": 0.29}, {"member": "a dangling bond on Si, backed by three O, at H113, 3.2 Å into the amorphous SiO₂ from interface 2, strained Si₀.₅Ge₀.₅(001) under SiO₂", "HSE06": 1.46, "HISS": 1.62, "r²SCAN": 1.49}, {"member": "a dangling bond on Si, backed by two Si and one Ge, at H110, 0.8 Å into the Si₀.₅Ge₀.₅ from interface 2, strained Si₀.₅Ge₀.₅(001) under SiO₂", "HSE06": -1.06, "HISS": -1.15, "r²SCAN": -1.03}], "agreement": {"margin": 0.05, "all methods": {"on_each_member's_sign": {"agree": 3, "disagree": 0}, "on_each_pair's_order": {"agree": 3, "disagree": 0}}, "HISS against HSE06": {"on_each_member's_sign": {"agree": 3, "disagree": 0}, "on_each_pair's_order": {"agree": 3, "disagree": 0}, "mean_difference": 0.0433, "mean_absolute_difference_as_percent_of_the_mean_size": 11.0, "mean_absolute_difference_in_changes_between_members_as_percent_of_their_mean_size": 9.9}, "r²SCAN against HSE06": {"on_each_member's_sign": {"agree": 3, "disagree": 0}, "on_each_pair's_order": {"agree": 3, "disagree": 0}, "mean_difference": 0.0133, "mean_absolute_difference_as_percent_of_the_mean_size": 2.8, "mean_absolute_difference_in_changes_between_members_as_percent_of_their_mean_size": 2.0}}}]}